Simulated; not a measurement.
{"formula": "Yb4MgPd", "space_group": "F-43m", "property": "orbital make-up of the electronic states", "method": {"name": "r²SCAN, with Löwdin's projections of the states", "program": "our DFT code", "known_error": "In our tests on 61 crystals, our DFT code and VASP agreed within 0.05 eV on a centre and 1 point on a share nine times in ten, but another choice of orbitals often changes a share by 10 to 60% of itself, and typically moves a centre by 0.1 eV, or by 0.3 for an early metal's d and 0.7 for a metal's p."}, "notes": ["Our DFT code projects the states on free atoms' orbitals, made orthogonal by Löwdin's method, and our own script averages over energy, so counts and shares are approximate.", "A shell's centre is the mean energy of the middle 80% of its filled states, over all its element's atoms, and its marks are the means around their 10% and 90% points. Its count includes its share of the bonds, so a formally empty shell has one too.", "Energies are from the Fermi level, and states are counted down to −12 eV, or −17 for Yb 5d. A shell may have gaps between its marks, so its centre is a mean and needn't be a level. Weight in a distant band can pull a mark far out, and the centre too.", "Densities of states are of both spins, and are converged to about 5%, except beside narrow peaks and in dips. Those at the Fermi level are averaged over about 0.1 eV, so beside a steep edge they take in its tail.", "The rest of the states lies in shells that aren't named, such as most elements' outer s, or in no orbital, as between the atoms. Most metals' empty p shells aren't projected on, so their neighbours' counts and shares take in part of that weight.", "The d shell of Yb is wide enough to take in part of the neighbours' states, so its weight in the filled states and at the Fermi level can be too high.", "These states are calculated without spin–orbit coupling, which would split Yb 4f.", "The remaining notes are on the crystal's structure and ground state.", "r²SCAN binds trivalent Yb too weakly, by about 0.6 eV for each Yb atom beyond its usual error, and divalent YbCl₂ by 0.4, in our tests against measurement. It also puts Yb's filled 4f levels too high, which narrows the gap of a compound of divalent Yb or closes it."], "caution": "The crystal's structure or ground state is in some doubt; see the notes after the results.", "values": {"filled_shells": {"Yb 5d": {"electrons_per_atom": 1.7, "centre_eV": -1.74, "lower_mark_eV": -3.8, "upper_mark_eV": -0.3}, "Yb 4f": {"electrons_per_atom": 13.8, "centre_eV": -0.35, "lower_mark_eV": -0.4, "upper_mark_eV": -0.3}, "Pd 4d": {"electrons_per_atom": 9.3, "centre_eV": -3.51, "lower_mark_eV": -3.8, "upper_mark_eV": -3.0}}, "states_at_the_fermi_level_per_eV_per_atom": 1.07, "mean_states_per_eV_per_atom_in_ranges_from_the_fermi_level": {"−1.5 to 0 eV": 6.61, "−0.3 to 0 eV": 6.69, "0 to 0.3 eV": 1.11, "0 to 1.5 eV": 0.95}, "shares_at_the_fermi_level_percent": {"Yb 5d": 49, "Yb 4f": 33, "Pd 4d": 2, "the rest": 16}, "states_at_the_fermi_level_per_eV_per_atom_of_its_element": {"Yb 5d": 0.79, "Yb 4f": 0.53, "Pd 4d": 0.11}}, "structure": {"cell": {"a": 13.999}, "sites": [["Yb", "16e", 0.0967, 0.0967, 0.0967], ["Yb", "24f", 0.3088, 0, 0], ["Yb", "24g", 0.5574, 0.25, 0.25], ["Mg", "16e", 0.329, 0.329, 0.329], ["Pd", "16e", 0.8906, 0.8906, 0.8906]], "relaxed_in": "r²SCAN", "starting_structure": "a calculated one from the Materials Project"}, "ground_state": {"method": "r²SCAN", "program": "our DFT code", "energy_above_hull_meV_per_atom": 0, "magnetic_order": "none"}, "notes_on_the_results": {"notes": ["Within 1.5 eV of the Fermi level the density of states, per eV and atom and averaged over about 0.1 eV, is highest (40.68) at −0.35 eV. It stays above half of that from −0.47 to −0.23 eV. Within 1.5 eV of the Fermi level it is lowest (0.34) at −1.15 eV.", "The remaining notes are on the crystal's structure and ground state.", "Spin–orbit coupling takes the ground state's density of states at the Fermi level from 1.07 to 2.75 per eV per atom. So large a change may come from a sharp peak, and is then unreliable."]}, "run_times": {"this_property": ["Our DFT code, r²SCAN single point with density of states (24 atoms, 5×5×5 k-mesh, 8×8×8 k-mesh for the density of states): 3.3 min on 16 vCPUs (Intel Xeon)."]}}